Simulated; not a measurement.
{"formula": "SrGeN2", "space_group": "C2/c", "property": "refractive index and optical absorption", "method": {"name": "r²SCAN by independent particles, moved to HSE06's gap, without excitons, local fields, phonons or spin–orbit coupling", "program": "dft", "known_error": "In our tests on 54 crystals with direct gaps over 1.2 eV, it missed the refractive index measured below the gap by 3% on average, while Abbe numbers were about a quarter too high, and absorption near the edge was often only half the measured."}, "notes": ["The onsets share the error of HSE06's gap. In our tests on 150 semiconductors to which it gave 1 to 4 eV, HSE06 missed the measured gap by 0.3 eV on average, and was up to about 1 eV too narrow in ionic ones.", "The remaining notes are on the crystal's structure and ground state.", "The gap in r²SCAN is typically 20 to 30% too narrow, by our tests."], "caution": "The crystal's structure or ground state is in some doubt; see the notes after the results.", "values": {"refractive_index_at_long_wavelengths": 2.21, "electronic_permittivity": 4.89, "refractive_index_at_589_nm": 2.28, "refractive_index_at_589_nm_by_polarisation": {"along b": 2.27, "along a": 2.27, "perpendicular to the ab plane": 2.29}, "birefringence_at_long_wavelengths": 0.028, "birefringence_at_589_nm": 0.029, "abbe_number": 26, "onset_of_direct_absorption_at_1_per_μm_eV": 3.98, "onset_above_band_gap_eV": 0.34, "onset_of_direct_absorption_at_10_per_μm_eV": 4.71, "direct_absorption_at_589_nm_per_μm": 0, "efficiency_of_an_ideal_solar_cell_0.5_μm_thick_by_direct_absorption_percent": 0.1}, "structure": {"cell": {"a": 8.771, "b": 8.771, "c": 11.951, "beta": 100.59}, "sites": [["Sr", "8f", 0.0338, 0.1877, 0.3852], ["Sr", "8f", 0.2149, 0.4383, 0.1084], ["Ge", "8f", 0.1009, 0.1883, 0.6584], ["Ge", "8f", 0.1466, 0.4359, 0.8416], ["N", "4e", 0, 0.4404, 0.25], ["N", "4e", 0, 0.9353, 0.25], ["N", "8f", 0.0458, 0.3121, 0.9361], ["N", "8f", 0.2046, 0.0627, 0.5689], ["N", "8f", 0.2476, 0.3119, 0.7504]], "relaxed_in": "r²SCAN", "starting_structure": "a calculated one from the Alexandria database"}, "ground_state": {"method": "r²SCAN", "program": "dft", "energy_above_hull_meV_per_atom": 0, "magnetic_order": "none"}, "notes_on_the_results": {"notes": ["Every transition is moved up by 0.77 eV, which makes the least direct gap 3.67 eV, as in HSE06. The band gap in HSE06 is 3.64 eV, and without phonons nothing is absorbed between the two.", "The transition across r²SCAN's least direct gap, at Γ, is forbidden or nearly so: its Kane energy 2|p|²/m is under 0.01 eV. The first transition at that point whose mean Kane energy is 1 eV or more lies 0.30 eV higher.", "Direct absorption that is under 1 per μm, but can still matter in a thick piece, begins at the least direct gap of 3.67 eV.", "Some polarisation reaches 1 per μm at 3.96 eV, and at 4.15 eV all of them do, a spread of 0.19 eV. The first polarisation lies nearly perpendicular to the bc plane and the last perpendicular to the ab plane, 85° apart.", "Up to 11 eV, the mean ε₂, smoothed by 0.1 eV, has peaks of 6.9 at 6.9 eV, 6.3 at 8.8 eV and 5.8 at 10.5 eV.", "The remaining notes are on the crystal's structure and ground state.", "Learned potentials relaxed some other structures of this formula and put them higher, and DFT didn't calculate them, so one may still be lower."]}, "run_times": {"this_property": ["HSE06 single point with band energies (32 atoms, 30 k-points, bands at 5 k-points): 50 s on 16 vCPUs (AMD EPYC).", "r²SCAN single point with independent-particle optics (32 atoms, 48 k-points, 273 bands, k·p interpolation between the k-points): 81 s on 16 vCPUs (AMD EPYC).", "r²SCAN single point with independent-particle optics (32 atoms, 48 k-points, 1 k-point for the optics, 91 empty bands): 22 s on 16 vCPUs (AMD EPYC).", "Together these used 41 vCPU-minutes."]}}